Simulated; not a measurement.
{"formula": "Co2In9", "space_group": "P2_1/c", "property": "orbital make-up of the electronic states", "method": {"name": "r²SCAN, with Löwdin's projections of the states", "program": "our DFT code", "known_error": "In our tests on 61 crystals, our DFT code and VASP agreed within 0.05 eV on a centre and 1 point on a share nine times in ten, but another choice of orbitals often changes a share by 10 to 60% of itself, and typically moves a centre by 0.1 eV, or by 0.3 for an early metal's d and 0.7 for a metal's p."}, "notes": ["Our DFT code projects the states on free atoms' orbitals, made orthogonal by Löwdin's method, and our own script averages over energy, so counts and shares are approximate.", "A shell's centre is the mean energy of the middle 80% of its filled states, over all its element's atoms, and its marks are the means around their 10% and 90% points. Its count includes its share of the bonds, so a formally empty shell has one too.", "Energies are from the Fermi level, and states are counted down to −12 eV, or −17 for In 5s and In 5p. A shell may have gaps between its marks, so its centre is a mean and needn't be a level. Weight in a distant band can pull a mark far out, and the centre too.", "Densities of states are of both spins, and are converged to about 5%, except beside narrow peaks and in dips. Those at the Fermi level are averaged over about 0.1 eV, so beside a steep edge they take in its tail.", "The rest of the states lies in shells that aren't named, such as most elements' outer s, or in no orbital, as between the atoms. Most metals' empty p shells aren't projected on, so their neighbours' counts and shares take in part of that weight.", "These states are calculated without spin–orbit coupling, which would split In 5p.", "The remaining notes are on the crystal's structure and ground state.", "r²SCAN puts the magnetic metals Cr, Fe and Co too low in energy beside many of their compounds, so one that has been made can seem unstable, most of all where that element is among its competing phases."], "structure": {"cell": {"a": 6.946, "b": 6.958, "c": 9.611, "beta": 93.11}, "sites": [["Co", "4e", 0.258, 0.124, 0.8358], ["In", "2a", 0, 0, 0], ["In", "4e", 0.0815, 0.6981, 0.225], ["In", "4e", 0.22, 0.128, 0.5531], ["In", "4e", 0.3899, 0.6896, 0.4953], ["In", "4e", 0.4095, 0.0296, 0.2716]], "relaxed_in": "r²SCAN", "starting_structure": "a guess, made by putting other elements into another crystal's structure, and relaxing or resizing it with learned potentials"}, "values": {"filled_shells": {"Co 3d": {"electrons_per_atom": 8.1, "centre_eV": -1.46, "lower_mark_eV": -2.7, "upper_mark_eV": -0.7}, "In 5s": {"electrons_per_atom": 1.1, "centre_eV": -5.39, "lower_mark_eV": -9.2, "upper_mark_eV": -1.8}, "In 5p": {"electrons_per_atom": 1.9, "centre_eV": -3.8, "lower_mark_eV": -8.3, "upper_mark_eV": -0.8}}, "states_at_the_fermi_level_per_eV_per_atom": 0.36, "mean_states_per_eV_per_atom_in_ranges_from_the_fermi_level": {"−1.5 to 0 eV": 0.84, "−0.3 to 0 eV": 0.34, "0 to 0.3 eV": 0.36, "0 to 1.5 eV": 0.45}, "shares_at_the_fermi_level_percent": {"In 5p": 43, "Co 3d": 38, "In 5s": 16, "the rest": 4}, "states_at_the_fermi_level_per_eV_per_atom_of_its_element": {"Co 3d": 0.74, "In 5s": 0.07, "In 5p": 0.19}}, "ground_state": {"method": "r²SCAN", "program": "our DFT code", "energy_above_hull_meV_per_atom": 48, "magnetic_order": "none"}, "notes_on_the_results": {"notes": ["Within 1.5 eV of the Fermi level the density of states, per eV and atom and averaged over about 0.1 eV, is highest (1.95) at −1.45 eV. It stays above half of that from −1.83 to −1.27 eV, which reaches beyond those 1.5 eV. Within 1.5 eV of the Fermi level it is lowest (0.34) at −0.15 eV."]}, "run_times": {"this_property": ["Our DFT code, r²SCAN single point with density of states (22 atoms, 100 k-points, 700-point k-mesh for the density of states): 4.5 min on 16 vCPUs (Intel Xeon)."]}}